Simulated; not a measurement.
{"formula": "Ag4In3", "space_group": "I4/mmm", "property": "Bader charges", "method": {"name": "r²SCAN, with Bader's analysis of the density", "program": "our DFT code", "known_error": "In our tests on over 100 crystals, our DFT code's and VASP's mean charges of an element differed by 0.01 e in the median, and by about 0.3 e at most, in perchlorates, where our DFT code's match a calculation with all the electrons."}, "notes": ["Sites are numbered by element in the order of the structure's list, and are given only where an element's atoms differ by 0.05 e or more.", "A Bader charge is not an oxidation state: in a salt it's usually smaller, and in an alloy it also counts how the atoms share the space.", "Our own script averages the atoms' charges, and gives any maximum of the density on a bond between two like atoms of a non-metal or metalloid to those atoms.", "Electrons between the atoms, as in an electride, count as an atom's unless the density has a maximum there."], "structure": {"cell": {"a": 3.659, "c": 20.95}, "sites": [["Ag", "4e", 0, 0, 0.1391], ["Ag", "4e", 0, 0, 0.429], ["In", "2a", 0, 0, 0], ["In", "4e", 0, 0, 0.2925]], "relaxed_in": "r²SCAN", "starting_structure": "a calculated one from the Alexandria database"}, "values": {"mean_charges_e": {"Ag": -0.19, "In": 0.26}, "charges_of_unlike_sites_e": {"In1": 0.37, "In2": 0.2}, "mean_basin_volumes_Å3": {"Ag": 19.5, "In": 20.7}}, "ground_state": {"method": "r²SCAN", "program": "our DFT code", "energy_above_hull_meV_per_atom": 44, "magnetic_order": "none"}, "run_times": {"this_property": ["Our DFT code, r²SCAN single point with Bader charges (7 atoms, 675 k-points): 20 s on 4 vCPUs (AMD EPYC)."]}}